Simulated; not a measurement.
{"formula": "Hf6MnPt2", "space_group": "Amm2", "property": "plasma frequency and Fermi velocity", "method": {"name": "r²SCAN", "program": "The DFT code and BoltzTraP2 26.3.1", "known_error": "In our tests on 28 metals, its plasma frequencies missed the measured ones by 13% in the median and were mostly too high, most of all in the magnets Fe and FeSn, at 1.7 and 2.6 times the measured."}, "notes": ["BoltzTraP2 interpolated the bands from 1370 irreducible k-points. The sums over the Fermi surface are at 300 K, without spin–orbit coupling. The plasma frequency is Drude's, unscreened. All electrons are taken to have one mean free path λ, which isn't calculated. Correlations that make electrons heavier are left out.", "These are the figures of the magnetic order that is given, and can change much with that order."], "caution": "The crystal's structure or ground state is in some doubt; see the notes after the results.", "values": {"plasma_frequency_eV": 2.35, "rms_fermi_velocity_1e5_m_per_s": 2.04, "resistivity_times_mean_free_path_1e-16_ohm_m2": 19.9, "lowest_plasma_frequency_eV": 1.54, "highest_plasma_frequency_eV": 3.29, "resistivity_times_mean_free_path_along_best_axis_1e-16_ohm_m2": 10.8, "resistivity_times_mean_free_path_along_worst_axis_1e-16_ohm_m2": 39.5, "spin_polarisation_of_current_percent": 11}, "structure": {"cell": {"a": 3.399, "b": 13.745, "c": 7.383}, "sites": [["Hf", "2a", 0, 0, 0], ["Hf", "2b", 0.5, 0, 0.3604], ["Hf", "4d", 0, 0.1927, 0.3613], ["Hf", "4e", 0.5, 0.1294, 0.7031], ["Mn", "2a", 0, 0, 0.6247], ["Pt", "4e", 0.5, 0.1622, 0.0709]], "relaxed_in": "r²SCAN", "starting_structure": "a calculated one from the Alexandria database"}, "ground_state": {"method": "r²SCAN", "program": "dft", "energy_above_hull_meV_per_atom": 122, "magnetic_order": "ferrimagnetic", "kind_of_order_is_decided_in_this_method": false}, "notes_on_the_results": {"notes": ["The plasma frequency is 3.29 eV along a, 1.85 along c and 1.54 along b, with a root mean square of 2.35.", "The resistivity times λ is 10.8 × 10⁻¹⁶ Ω m² along a, 30.4 along c and 39.5 along b, with a harmonic mean of 19.9.", "The mean plasma frequency is 1.76 eV for the majority spin and 1.57 eV for the minority spin, which add in squares. In these sums the two spins have 0.43 and 0.55 states per eV and atom, with root-mean-square velocities of 2.28 and 1.82 × 10⁵ m/s. With one relaxation time, the current's spin polarisation is 11%, in favour of the majority spin.", "The remaining notes are on the crystal's structure and ground state.", "The magnetic order is undecided, since the lowest states are too close to rank with confidence. DFT often gives a metal weak moments that the real one lacks, so this one's may not be real."]}, "run_times": {"this_property": ["r²SCAN single point with band energies, 8 runs (9 atoms, 576 k-points, spin-polarised): from 52 s (bands at 84 k-points) to 7.2 min (bands at 685 k-points) on 16 vCPUs, summing to 18 min.", "BoltzTraP2, band interpolation and Boltzmann transport, 4 runs (9 atoms, 18 bands): from 5 s (84 irreducible k-points) to 14 s (1,370 irreducible k-points) on 4 vCPUs (AMD EPYC), summing to 32 s.", "Together these used 4.9 vCPU-hours."]}}